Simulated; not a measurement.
{"formula": "C8H20Cl2CoN4O4", "space_group": "P-1", "property": "relaxed structure and formation energy", "method": {"name": "r²SCAN+rVV10", "program": "dft", "known_error": "On molecular and organic crystals with hydrogen in our tests, none with a Hubbard U, it put 14 formation energies 0.1 eV per atom below their measured enthalpies, and made volumes 5% too small, on average. Its competing phases and elements may have used any of our builds. Put on one zero, their energies agreed within 0.13 meV per atom in nine of ten, but about one magnetic run in fifty ended in another state."}, "notes": ["The hull is built from a list of measured and predicted phases of these elements, in the same method. Most of those were relaxed by a learned potential and then loosely by DFT, which in a few left the potential's cell as it was.", "In our tests the cohesive energies of 22 transition metals missed by 0.4 eV per atom on average, and a compound carries its elements' errors in proportion.", "The formation energy leaves out zero-point energy, which matters with so much hydrogen.", "The cohesive energy is relative to free atoms, and not to free molecules.", "An organic compound can lie far above the hull and still keep, since its bonds change only over high barriers.", "The groups are judged by their atoms' distances, and leave out bonds to metals.", "A label such as N1 counts that element's sites, in the structure's order.", "Our list of phases has no other structure of this formula, so none was compared.", "Without a U, the gap in r²SCAN+rVV10 of a compound with moments on an open d shell can be several times too narrow.", "r²SCAN+rVV10 can choose the wrong magnetic order, or give one to a crystal that really has none."], "caution": "Some of these results are doubtful; see the notes after them.", "structure": {"cell": {"a": 7.487, "b": 7.462, "c": 8.617, "alpha": 100.62, "beta": 116.51, "gamma": 109.36}, "sites": [["N", "2i", 0.1352, 0.2311, 0.9159], ["N", "2i", 0.3339, 0.0398, 0.1834], ["H", "2i", 0.0964, 0.4093, 0.0661], ["H", "2i", 0.2205, 0.0749, 0.7754], ["H", "2i", 0.1772, 0.7527, 0.5651], ["H", "2i", 0.2102, 0.3149, 0.5957], ["H", "2i", 0.2195, 0.7227, 0.3779], ["H", "2i", 0.2913, 0.5168, 0.7981], ["H", "2i", 0.3178, 0.9745, 0.5385], ["H", "2i", 0.2631, 0.8068, -0.0033], ["H", "2i", 0.444, 0.2917, 0.3964], ["H", "2i", 0.4793, 0.4175, 0.8006], ["Co", "1a", 0, 0, 0], ["C", "2i", 0.2163, 0.2196, 0.8139], ["C", "2i", 0.3032, 0.3785, 0.7499], ["C", "2i", 0.2953, 0.8188, 0.5242], ["C", "2i", 0.4868, 0.1757, 0.3507], ["O", "2i", 0.1269, 0.4149, 0.9666], ["O", "2i", 0.3916, 0.8929, 0.1278], ["Cl", "2i", 0.0468, 0.2771, 0.2442]], "relaxed_in": "r²SCAN+rVV10", "before_relaxation": {"source": "a measured one from the Crystallography Open Database", "space_group": "P-1", "cell": {"a": 7.489, "b": 7.705, "c": 8.624, "alpha": 100.66, "beta": 115.37, "gamma": 107.58}, "sites": [["N", "2i", 0.1298, 0.2292, 0.9126], ["N", "2i", 0.332, 0.053, 0.1955], ["H", "2i", 0.098, 0.398, 0.052], ["H", "2i", 0.2055, 0.1023, 0.7569], ["H", "2i", 0.2089, 0.7273, 0.5574], ["H", "2i", 0.217, 0.3356, 0.6126], ["H", "2i", 0.2572, 0.7016, 0.3929], ["H", "2i", 0.261, 0.4931, 0.79], ["H", "2i", 0.3102, 0.9143, 0.5149], ["H", "2i", 0.319, 0.851, 0.053], ["H", "2i", 0.4211, 0.2783, 0.3927], ["H", "2i", 0.4479, 0.427, 0.8011], ["Co", "1a", 0, 0, 0], ["C", "2i", 0.2042, 0.2228, 0.8054], ["C", "2i", 0.2899, 0.3834, 0.7473], ["C", "2i", 0.308, 0.787, 0.5169], ["C", "2i", 0.4675, 0.1862, 0.3533], ["O", "2i", 0.1328, 0.4115, 0.977], ["O", "2i", 0.4147, 0.9237, 0.1534], ["Cl", "2i", 0.0002, 0.2472, 0.223]]}}, "values": {"formation_energy_eV_per_atom": -0.274, "energy_above_hull_meV_per_atom": 333, "cohesive_energy_eV_per_atom": 4.03, "band_gap_eV": 1.7, "gap_is_direct": false, "least_direct_gap_eV": 1.73, "density_g_per_cm3": 1.63, "volume_Å3_per_atom": 9.58, "magnetic_order": "ferromagnetic", "kind_of_order_is_decided_in_this_method": false, "net_moment_μB_per_formula_unit": 3.0, "covalent_groups_of_non_metals_per_formula_unit": {"C2H5NO": 4}, "dimensions_of_bonding": 0, "is_polar": false, "nearest_neighbours_Å": {"H–O": 0.98, "H–C": 1.08, "N–C": 1.28, "H–Cl": 2.07, "N–Co": 2.12}, "neighbours": {"N1 and N2": "1 C at 1.28 Å, 1 O at 1.39 Å (C–N–O 113 to 114°) and 1 Co at 2.12 to 2.15 Å", "H1 and H8": "1 O at 0.98 Å, facing 1 Cl at 2.07 to 2.08 Å (O–H···Cl 154°)", "H2, H3, H4, H5, H6, H7, H9 and H10": "1 C at 1.08 to 1.10 Å", "Co": "4 N (2 at 2.12 and 2 at 2.15 Å) and 2 Cl at 2.47 Å [CoN₄Cl₂ octahedron]", "C1 and C4": "1 H at 1.08 to 1.09 Å, 1 N at 1.28 Å and 1 C at 1.48 Å (N–C–C 125 to 127°)", "C2 and C3": "3 H at 1.09 to 1.10 Å and 1 C at 1.48 Å", "O1 and O2": "1 H at 0.98 Å and 1 N at 1.39 Å", "Cl": "2 H at 2.07 and 2.08 Å (bonded to other atoms) and 1 Co at 2.47 Å"}, "lowest_mixture_of_other_formulas": [{"formula": "NH4Cl", "space_group": "P-43m", "share_of_atoms": 0.308, "formation_energy_eV_per_atom": -0.706, "structure_is_from": "the Materials Project"}, {"formula": "(NH4)2CO3·H2O", "space_group": "Pnma", "share_of_atoms": 0.218, "formation_energy_eV_per_atom": -0.855, "structure_is_from": "OQMD"}, {"formula": "C", "share_of_atoms": 0.192}, {"formula": "NH3·H2O", "space_group": "Pbca", "share_of_atoms": 0.179, "formation_energy_eV_per_atom": -0.675}, {"formula": "H2O", "space_group": "R-3", "share_of_atoms": 0.077, "formation_energy_eV_per_atom": -1.067, "structure_is_from": "the Materials Project"}, {"formula": "Co", "share_of_atoms": 0.026}], "energy_above_that_mixture_meV_per_atom": 333}, "measured": ["Measured at 150 K: a = 7.489 Å, b = 7.705 Å, c = 8.624 Å, α = 100.66°, β = 115.37° and γ = 107.58° (Hierso et al., Journal of the Chemical Society, Dalton Transactions, 2001; COD 7010310). The relaxed volume is 6.4% smaller. In the measured cell, the relaxed fractional coordinates put every atom but H within 0.30 Å of its measured place, and every H within 0.46 Å. A measured place of H is often rough, above all where it was found with X-rays, which hardly see H and put it too near the atom that it is bonded to.", "Measured: volume 10.23 Å³/atom (150 K, diffraction)."], "notes_on_the_results": {"notes": ["DFT reaches this structure both by itself and after a learned potential has taken the relaxation's first steps. No distortion of lower symmetry was looked for, except any that an order of spins or orbitals brings, so the crystal may be unstable against one.", "Another state ties with parallel spins, which are shown by convention.", "Its volume ends 6% smaller than in the measured structure from which it began. The calculation leaves out thermal and zero-point expansion.", "The strongest bonds, judged by their lengths, form separate CoC₈O₄N₄H₂₀Cl₂ groups, and the shortest contact between those is H–H at 2.37 Å. Between atoms other than H it is O–O at 2.80 Å.", "The formation energy is relative to N₂ molecules, H₂ molecules, ferromagnetic fcc Co (lower in r²SCAN+rVV10 than its usual form), graphite, O₂ molecules and Cl₂ molecules.", "The magnetic order is undecided, since the lowest states are too close to rank with confidence. The spins lie 7.5 Å or more apart and hardly couple, so they would be paramagnetic at all but the lowest temperatures.", "With one of its ions in another spin state, the crystal lies lower than in the state to which the values belong.", "The band gap is indirect, from the zone-boundary point k = (0.5, 0, −0.5) to the zone-boundary point k = (0, 0.5, −0.5). Both edges of the gap belong to the minority spin. The least direct gap within one spin lies at the zone-boundary point k = (0, 0, 0.5). Here k is in the reciprocal axes of the conventional cell."]}, "run_times": {"relaxation_and_ground_state": ["The learned potential PET-OMat, first guess at the structure, which DFT may not use (39 atoms): 32 s on 4 vCPUs (AMD EPYC).", "r²SCAN+rVV10 single point, 17 runs: from 6 s (39 atoms, 3×3×3 k-mesh, light settings) to 66 s (39 atoms, 144 k-points, spin-polarised) on 16 vCPUs (AMD EPYC), summing to 5.0 min.", "r²SCAN+rVV10 relaxation, 8 runs (spin-polarised): from 14 s (39 atoms, 3×3×3 k-mesh, 2 steps) to 2.4 min (39 atoms, 3×3×3 k-mesh, 20 steps) on 16 vCPUs (AMD EPYC), summing to 7.7 min.", "r²SCAN+rVV10 single point with band energies, 2 runs (39 atoms, 144 k-points, spin-polarised): 42 s (bands at 75 k-points) and 63 s (bands at 126 k-points) on 16 vCPUs (AMD EPYC).", "Together these used 3.9 vCPU-hours."]}}